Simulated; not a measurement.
{"formula": "CsK2Mn(PO4)2", "space_group": "C2/m", "property": "electric field gradients and quadrupole couplings", "method": {"name": "r²SCAN+U (U = 1.7 eV on Mn)", "program": "dft", "known_error": "In our tests on 74 crystals, none a known magnet or with a U, 83 quadrupole couplings lay typically 10% from the measured ones, but small ones can be far off, and in four salts with nearly degenerate d orbitals Fe's Mössbauer splittings were mostly 1.6 to 3 times too large."}, "notes": ["The gradients are for atoms at rest. Vzz is the tensor's principal value of largest size. A coupling is the size of eQVzz/h, for the isotope's tabulated quadrupole moment Q (Stone, IAEA, INDC(NDS)-0833, 2021). A site's number counts its element's sites in the structure's order.", "The gradients are those of the magnetic state, whose order, uneven filling of the orbitals or slight distortion can give a site a gradient or an asymmetry that the structure's symmetry forbids. Where it makes a site's atoms differ, the largest is given. An NQR line leaves out the hyperfine field of that order, which would split it.", "The remaining notes are on the crystal's structure and ground state.", "In our tests on oxides, the gap in r²SCAN with a U missed measured ones by 0.5 eV on average, and was about as often too wide as too narrow.", "r²SCAN+U can choose the wrong magnetic order, or give one to a crystal that really has none."], "caution": "Some of these results are doubtful; see the notes after them.", "values": {"sites": {"Cs": {"Vzz_1e21_V_per_m2": -6.03, "asymmetry": 0.4, "isotope": "133Cs", "quadrupole_coupling_size_MHz": 0.5, "highest_NQR_line_MHz": 0.105}, "K": {"Vzz_1e21_V_per_m2": -0.33, "asymmetry": 0.44, "isotope": "39K", "quadrupole_coupling_size_MHz": 0.488, "highest_NQR_line_MHz": 0.252}, "Mn": {"Vzz_1e21_V_per_m2": -2.08, "asymmetry": 0.82, "Vzz_axis": "at 86° to its shortest bond (to O)", "isotope": "55Mn", "quadrupole_coupling_size_MHz": 16.6, "highest_NQR_line_MHz": 4.52}, "P": {"Vzz_1e21_V_per_m2": -2.94, "asymmetry": 0.72}, "O1": {"Vzz_1e21_V_per_m2": 9.29, "asymmetry": 0.02, "isotope": "17O", "quadrupole_coupling_size_MHz": 5.75, "highest_NQR_line_MHz": 1.72}, "O2": {"Vzz_1e21_V_per_m2": 7.65, "asymmetry": 0.04, "isotope": "17O", "quadrupole_coupling_size_MHz": 4.74, "highest_NQR_line_MHz": 1.42}, "O3": {"Vzz_1e21_V_per_m2": 10.8, "asymmetry": 0.23, "isotope": "17O", "quadrupole_coupling_size_MHz": 6.67, "highest_NQR_line_MHz": 1.98}}}, "structure": {"cell": {"a": 9.59, "b": 5.258, "c": 7.948, "beta": 91.5}, "sites": [["Cs", "2a", 0, 0, 0], ["K", "4i", 0.3124, 0, 0.752], ["Mn", "2c", 0, 0, 0.5], ["P", "4i", 0.3532, 0, 0.2995], ["O", "4i", 0.2212, 0, 0.4012], ["O", "4i", 0.3233, 0, 0.1106], ["O", "8j", 0.0552, 0.2589, 0.6617]], "relaxed_in": "r²SCAN+U (U = 1.7 eV on Mn)", "starting_structure": "a calculated one from the Open Quantum Materials Database"}, "ground_state": {"method": "r²SCAN+U", "program": "dft", "energy_above_hull_meV_per_atom": 0, "magnetic_order": "antiferromagnetic"}, "notes_on_the_results": {"notes": ["By Löwdin's projections, Mn's d orbitals hold 4.94 electrons, and dxy + dx²−y² − (dxz + dyz)/2 − dz² is −0.41, with z along the axis of Vzz. These counts move charge from anions to cations, so they compare only between sites with like neighbours, and to about 0.03 electron. A positive imbalance makes Vzz more positive, but uneven p orbitals, which aren't counted, often outweigh it.", "Where the asymmetry is near 1, Vzz's sign and axis say little.", "The remaining notes are on the crystal's structure and ground state.", "The electrons with a U may settle in several states, and this is the lowest that a search found in this cell."]}, "run_times": {"this_property": ["r²SCAN+U single point with electric field gradients (28 atoms, 96 k-points, spin-polarised): 29 s on 16 vCPUs (Intel Xeon).", "r²SCAN+U single point (28 atoms, 96 k-points, spin-polarised): 40 s on 16 vCPUs (AMD EPYC).", "Together these used 18 vCPU-minutes."]}}